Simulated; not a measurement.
{"formula": "Nb3Ir", "space_group": "Pm-3n", "property": "pair of antisites", "of": {"defect": "Ir and Nb on each other's sites", "charge": 0}, "method": {"name": "r²SCAN supercell, relaxed in a fixed cell", "program": "dft", "known_error": "It wasn't checked against measurement; in seven tests a larger cell changed it by up to 0.34 eV, and may change it by more where the two atoms aren't neighbours or leave their sites."}, "notes": ["Two nearby atoms of unlike elements, from among Ir and Nb, were exchanged in a supercell of 64 atoms that repeats every 10.3 Å, and all atoms were relaxed in the fixed cell.", "The values leave out spin–orbit coupling."], "values": {"energy_to_exchange_two_nearby_atoms_eV": 1.66}, "structure": {"cell": {"a": 5.149}, "sites": [["Nb", "6c", 0.25, 0, 0.5], ["Ir", "2a", 0, 0, 0]], "relaxed_in": "r²SCAN", "starting_structure": "a measured one from the Crystallography Open Database"}, "ground_state": {"method": "r²SCAN", "program": "dft", "energy_above_hull_meV_per_atom": 0, "magnetic_order": "none"}, "notes_on_the_results": {"notes": ["The pair is Ir–Nb (2.88 Å), whose exchange takes 1.66 eV.", "The mean distance to the atoms that were nearest to each site goes from 2.88 to 2.90 Å with Nb on Ir's site and from 2.78 to 2.78 Å with Ir on Nb's site.", "A learned potential (PET-OMat) gave DFT its first guess, and found no other low minimum by pushing the atoms around this pair, leaving aside any in which it goes back."]}, "run_times": {"this_property": ["The learned potential PET-OMat, relaxations of a supercell with an antisite pair (64 atoms, 1 defect position): 17 s on 16 vCPUs (Intel Xeon).", "r²SCAN relaxation in a fixed cell, 2 runs (64 atoms, 3×3×3 k-mesh): 5.7 min (3 steps) and 10 min (7 steps) on 16 vCPUs (AMD EPYC).", "r²SCAN single point, 3 runs (64 atoms): from 5.5 min to 7.0 min (both of those: 3×3×3 k-mesh, spin-polarised) on 16 vCPUs (AMD EPYC), summing to 19 min.", "r²SCAN single point, 2 runs (8 atoms): 6 s (6×6×6 k-mesh) and 11 s (1,024 k-points) on 4 vCPUs (AMD EPYC).", "Together these used 9.3 vCPU-hours.", "Its runs, timed or not, include those on the perfect crystal."]}}